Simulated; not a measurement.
{"formula": "TiFeCo2Ir2Al2", "space_group": "P-4m2", "property": "Mössbauer parameters", "of": {"nucleus": "193Ir"}, "method": {"name": "r²SCAN", "program": "dft", "known_error": "These runs use the DFT code's usual PAW data, as the ground state did."}, "notes": ["The hyperfine field rests on the calculated magnetic order, leaves out its orbital and dipolar parts, which can be as large, and isn't given as a value. It has hardly been tested at this nucleus, and may be several times off.", "Spin–orbit coupling is left out, which can move the gradients at and beside Ir. In our tests it moved some heavy elements' by next to nothing, and Bi's in Bi₂Se₃ by over half.", "The gradients are those of the magnetic state, whose order, uneven filling of the orbitals or slight distortion can give a site a gradient or an asymmetry that the structure's symmetry forbids.", "Where the asymmetry is near 1, the signs and Vzz's axis say little.", "The remaining notes are on the crystal's structure and ground state.", "r²SCAN puts the magnetic metals Cr, Fe and Co too low in energy beside many of their compounds, so one that has been made can seem unstable, most of all where that element is among its competing phases.", "r²SCAN can give a metal moments that are too large, or that the real one lacks, and can choose the wrong order."], "values": {"sites": {"Ir": {"isomer_shift_mm_per_s": 1.09, "quadrupole_splitting_mm_per_s": -0.91, "Vzz_1e21_V_per_m2": -5.15, "asymmetry": 0.97, "Vzz_axis": "at right angles to c", "contact_hyperfine_field_T": null}}}, "structure": {"cell": {"a": 4.206, "c": 5.913}, "sites": [["Ti", "1a", 0, 0, 0], ["Fe", "1c", 0.5, 0.5, 0.5], ["Co", "2g", 0, 0.5, 0.2607], ["Ir", "2g", 0, 0.5, 0.7496], ["Al", "1b", 0.5, 0.5, 0], ["Al", "1d", 0, 0, 0.5]], "relaxed_in": "r²SCAN", "starting_structure": "a calculated one from the Open Quantum Materials Database"}, "ground_state": {"method": "r²SCAN", "program": "dft", "energy_above_hull_meV_per_atom": 38, "magnetic_order": "ferromagnetic"}, "notes_on_the_results": {"notes": ["The parameters are for atoms at rest. Velocities are for the γ ray of 73 keV. The splitting has the sign of eQVzz, for the ground level's tabulated quadrupole moment Q of +751 mb (Stone, IAEA, INDC(NDS)-0833, 2021).", "At Ir the calculation gives a contact hyperfine field of +43.0 T, counted as positive along the crystal's net spin moment.", "By Löwdin's projections in the DFT code, Ir's d orbitals hold 8.14 electrons, and dxy + dx²−y² − (dxz + dyz)/2 − dz² is −0.03, with z along the axis of Vzz. These counts move charge from anions to cations, so they compare only between sites with like neighbours, and to about 0.03 electron. A positive imbalance makes Vzz more positive, but uneven p orbitals, which aren't counted, often outweigh it.", "The isomer shift is against Ir metal, from the density at the nucleus by a straight line that is fitted to the measured shifts of 7 sites. So few sites make the known error itself unsure, and five of them are complex ions, which we calculated in salts of our own choice."]}, "run_times": {"this_property": ["r²SCAN single point with electric field gradients (8 atoms, 3,872 k-points, spin-polarised): 56 s on 16 vCPUs (Intel Xeon).", "r²SCAN single point with electric field gradients on a coarser k-mesh as a check (8 atoms, 1,694 k-points, spin-polarised): 84 s on 4 vCPUs (Intel Xeon).", "r²SCAN single point (8 atoms, 810 k-points, spin-polarised): 1.9 min on 4 vCPUs (AMD EPYC).", "Together these used 28 vCPU-minutes."]}}